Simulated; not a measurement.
{"material": "amorphous SiO₂/largely crystalline HfO₂ with an oxide layer of 75% Rb and 25% Ta", "family": "dipole layers between amorphous silica and largely crystalline hafnia", "design": {"dopant": "Ta", "codopant": "Rb", "share": 75}, "added_cations_1e14_per_cm2": {"Rb": 5.44, "Ta": 1.81}, "method": "Learned potentials made this structure. NEP89 quenched the two films, and PET-MAD relaxed them, and then, with every mass set to 25 u, melted the middle of the stack at 5000 K, held it at 3200 K for 4.5 ps, cooled it to 1400 K in 9 ps and then to 100 K, and relaxed it. r²SCAN at 500 eV (PAW, Γ point, dipole correction) then relaxed it for up to 12 steps, towards 0.12 eV/Å. Atoms tagged 0 stayed where the potentials put them, and those tagged 2 moved as one body. The undoped stacks' and crystalline oxides' values were calculated beforehand in the DFT code, with the same PAW files. A threshold shift is the vacuum step of a blank, which is the same stack with a layer of HfO₂, less this stack's.", "check_against_measurements": "This method missed its check: for six elements, differences between mean shifts were 0.32 V off, where 0.25 was allowed and predicting no change gives 0.44. That supports a large change's direction, and not its size. The other quantities are unchecked. No measured shift was compared for Rb.", "limits": "There is no silicon channel, gate metal or fixed charge, and the layer was put at the interface by hand. The potentials have no explicit long-range electrostatics. PET-MAD's energies favour large dipoles more than r²SCAN's do, so it probably exaggerates differences between layers. The slab's free faces can set its gap. The melt's height is fixed by an assumed volume for each oxide, which the added thickness mostly repeats.", "note": "This is one small glass. Its step scatters from glass to glass by 0.6 to 1.2 V, depending on the layer, so only the mean of many is a prediction. A state's shares are as the DFT code divides it among the atoms, and another division would give other shares.", "zero_of_the_shifts": "The blank only adds HfO₂ to HfO₂, which should shift nothing, yet its vacuum step lies 0.26 ± 0.05 V from that of the stack with no layer, for an unknown cause. So the zero of these shifts is unsure by about that much, and those from the blank were mostly more negative than the measured ones.", "threshold_shift_of_all_cells_V": {"mean": -1.514, "standard_error": 0.102, "cells": 122, "mean_from_the_stack_with_no_layer": -1.242}, "r2SCAN": {"vacuum_step_hafnia_less_silica_eV": -0.372, "slab_gap_eV": 4.224, "highest_filled_state_shares": {"Si": 0.04, "O": 0.93, "Hf": 0.0, "Rb": 0.03, "Ta": 0.0}, "lowest_empty_state_shares": {"Si": 0.0, "O": 0.41, "Hf": 0.53, "Rb": 0.02, "Ta": 0.03}, "threshold_shift_V": -0.024, "largest_force_left_eV_per_angstrom": 0.109, "dopants": {"Rb": {"effective_coordination_number": 6.28, "oxygen_bond_angstrom": 2.889, "share_of_its_oxygens_on_Si": 0.45, "share_of_its_oxygens_on_Hf": 0.52}, "Ta": {"effective_coordination_number": 5.19, "oxygen_bond_angstrom": 1.941, "share_of_its_oxygens_on_Si": 0.64, "share_of_its_oxygens_on_Hf": 0.27}}, "Si_O_Si_bridges": 44, "oxygens_on_one_Si": 9, "O_O_bonds": 0}, "structure_from_the_learned_potentials": {"cell_angstrom": [10.5, 10.5, 30.0], "elements": "Si O O Si Si Si Si O O Si Si O Si O O O O O O Si O O Si O O O O Si O Si O Si O O O O O O Si O O O Si O Si O Si Si O Si O Si Si O O Si O O O O O O O Si O Si O O O O O O O O O O Hf O O O O O O Hf Hf O Hf Hf Hf Hf O Hf O O Hf Hf Hf O O O O O O Hf Hf O O O O O O O Hf O O Hf O O O O O Hf O Hf O O O O O O O Hf O Hf O Hf Hf O O O Hf O Hf Hf Rb Rb Ta O Rb O Rb Ta Rb O O Rb O O O O", "tags": "1110011111001010100011011001101010001010101110000111001010011011011101011112112112111111121112112111212211211121221112212111221212211211211122111111111111111111", "positions_angstrom": [[7.978, 2.688, 12.006], [4.716, 5.05, 10.284], [4.171, 7.584, 10.981], [3.596, 3.694, 6.427], [5.059, 10.08, 8.246], [9.489, 5.074, 12.382], [2.92, 6.561, 13.713], [10.175, 9.813, 12.252], [1.307, 1.759, 12.363], [1.627, 7.568, 11.119], [6.963, 6.134, 8.014], [6.933, 4.547, 8.304], [9.715, 9.246, 10.801], [4.485, 0.013, 5.036], [8.383, 3.985, 12.91], [4.47, 0.942, 7.55], [8.982, 1.494, 12.215], [0.477, 1.61, 7.694], [4.698, 9.013, 7.099], [1.615, 8.083, 6.885], [1.812, 7.194, 12.691], [10.15, 5.725, 9.139], [4.222, 6.594, 6.379], [0.169, 4.473, 11.398], [7.929, 3.392, 10.552], [10.227, 4.294, 7.036], [6.672, 10.283, 8.413], [3.948, 9.255, 11.082], [3.947, 5.617, 12.765], [5.058, 1.201, 6.033], [10.0, 5.733, 13.758], [3.952, 9.093, 5.635], [9.905, 10.282, 9.532], [4.401, 7.62, 5.099], [2.312, 8.982, 5.676], [0.42, 6.954, 6.813], [1.924, 5.642, 14.744], [8.428, 6.353, 7.311], [4.313, 3.632, 9.574], [5.656, 6.439, 7.122], [0.126, 7.917, 10.611], [4.059, 3.789, 7.974], [2.778, 2.015, 11.774], [3.137, 2.952, 10.497], [7.122, 3.206, 9.176], [4.502, 2.638, 5.582], [7.608, 0.792, 7.514], [0.862, 3.185, 7.511], [8.03, 2.126, 8.386], [7.575, 7.107, 10.884], [2.321, 9.029, 10.944], [0.823, 4.974, 9.964], [9.959, 5.845, 7.552], [2.048, 3.235, 6.41], [8.162, 8.636, 10.996], [10.395, 0.1, 7.947], [7.005, 6.964, 9.388], [1.39, 3.783, 8.937], [3.802, 5.15, 5.778], [4.475, 9.727, 9.64], [3.52, 0.577, 11.531], [8.996, 0.065, 7.085], [10.19, 5.394, 16.437], [4.761, 6.187, 11.453], [0.916, 9.347, 7.686], [0.362, 6.091, 15.094], [5.642, 2.679, 9.622], [6.321, 6.594, 11.836], [6.688, 1.162, 6.198], [1.922, 6.137, 10.31], [2.917, 7.122, 7.294], [8.74, 6.18, 11.489], [3.86, 10.208, 21.078], [1.575, 3.557, 20.334], [9.213, 7.616, 21.142], [6.857, 0.364, 24.964], [8.328, 6.09, 17.247], [1.54, 8.392, 20.721], [8.787, 6.141, 23.324], [9.827, 2.508, 19.868], [7.175, 9.861, 18.839], [10.051, 4.1, 22.582], [7.004, 6.703, 18.898], [6.809, 3.149, 18.675], [10.343, 9.408, 16.22], [9.304, 0.275, 17.415], [0.174, 0.864, 18.816], [5.655, 6.179, 20.393], [0.298, 2.445, 21.636], [5.385, 5.941, 23.833], [0.396, 5.861, 19.917], [5.741, 2.454, 21.904], [7.389, 2.459, 16.803], [3.698, 9.532, 23.792], [5.805, 10.22, 20.176], [10.4, 6.082, 22.005], [7.724, 7.719, 22.618], [3.982, 2.536, 20.826], [4.521, 10.114, 18.634], [4.973, 3.361, 17.95], [6.77, 4.942, 24.808], [2.322, 1.34, 18.54], [0.49, 7.642, 23.088], [5.617, 9.983, 23.773], [2.709, 9.797, 19.354], [9.023, 8.008, 17.508], [7.531, 2.807, 22.874], [6.49, 6.088, 22.158], [6.412, 1.696, 20.014], [6.636, 8.376, 20.907], [2.109, 2.604, 22.708], [3.909, 7.22, 21.471], [2.862, 0.676, 22.536], [6.183, 8.011, 23.944], [0.261, 7.688, 15.33], [8.316, 8.444, 19.375], [3.785, 5.137, 20.017], [6.503, 0.396, 22.156], [4.743, 4.228, 22.81], [3.081, 7.842, 18.64], [3.631, 6.672, 24.336], [3.031, 4.131, 21.843], [1.105, 9.707, 17.847], [9.111, 1.834, 16.127], [8.666, 9.398, 23.235], [10.01, 0.932, 22.679], [2.038, 4.332, 17.936], [9.022, 2.528, 24.913], [0.973, 0.02, 14.877], [1.958, 5.767, 22.301], [4.578, 1.418, 23.36], [0.165, 4.136, 18.695], [6.295, 4.266, 20.331], [8.3, 1.056, 23.794], [0.04, 2.488, 17.405], [10.401, 9.45, 21.87], [8.424, 4.183, 24.009], [8.544, 4.416, 18.409], [1.263, 0.642, 20.755], [9.622, 9.921, 20.001], [2.581, 7.799, 23.091], [1.576, 9.731, 22.84], [3.247, 3.078, 18.933], [2.358, 6.718, 20.015], [2.193, 2.854, 15.397], [4.31, 6.095, 16.863], [5.062, 0.947, 12.855], [8.988, 0.055, 14.929], [5.961, 3.987, 14.578], [6.523, 2.093, 12.459], [7.356, 8.099, 13.92], [10.412, 0.838, 13.423], [6.488, 10.106, 16.472], [7.06, 6.071, 15.905], [10.076, 2.428, 14.488], [3.287, 9.604, 15.924], [3.78, 2.461, 12.998], [5.133, 9.595, 12.255], [3.831, 7.478, 14.593], [5.057, 0.727, 14.614]]}, "structure_after_r2SCAN": {"cell_angstrom": [10.5, 10.5, 30.0], "elements": "Si O O Si Si Si Si O O Si Si O Si O O O O O O Si O O Si O O O O Si O Si O Si O O O O O O Si O O O Si O Si O Si Si O Si O Si Si O O Si O O O O O O O Si O Si O O O O O O O O O O Hf O O O O O O Hf Hf O Hf Hf Hf Hf O Hf O O Hf Hf Hf O O O O O O Hf Hf O O O O O O O Hf O O Hf O O O O O Hf O Hf O O O O O O O Hf O Hf O Hf Hf O O O Hf O Hf Hf Rb Rb Ta O Rb O Rb Ta Rb O O Rb O O O O", "tags": "1110011111001010100011011001101010001010101110000111001010011011011101011112112112111111121112112111212211211121221112212111221212211211211122111111111111111111", "positions_angstrom": [[8.24, 2.797, 11.932], [4.824, 5.072, 10.231], [4.332, 7.596, 10.996], [3.596, 3.694, 6.427], [5.059, 10.08, 8.246], [9.699, 5.186, 12.436], [3.094, 6.595, 13.59], [10.22, 9.846, 12.241], [1.555, 1.795, 12.3], [1.746, 7.591, 11.066], [6.963, 6.134, 8.014], [6.933, 4.547, 8.304], [9.802, 9.277, 10.781], [4.485, 0.013, 5.036], [8.591, 4.069, 12.889], [4.47, 0.942, 7.55], [9.337, 1.673, 12.004], [0.477, 1.61, 7.694], [4.698, 9.013, 7.099], [1.615, 8.083, 6.885], [1.893, 7.09, 12.602], [10.178, 5.744, 9.142], [4.222, 6.594, 6.379], [0.342, 4.588, 11.421], [8.04, 3.529, 10.504], [10.227, 4.294, 7.036], [6.672, 10.283, 8.413], [4.108, 9.274, 11.117], [4.077, 5.574, 12.7], [5.058, 1.201, 6.033], [10.196, 5.815, 13.837], [3.952, 9.093, 5.635], [9.94, 10.328, 9.529], [4.401, 7.62, 5.099], [2.312, 8.982, 5.676], [0.42, 6.954, 6.813], [2.179, 5.751, 14.728], [8.428, 6.353, 7.311], [4.405, 3.65, 9.545], [5.656, 6.439, 7.122], [0.267, 7.999, 10.546], [4.059, 3.789, 7.974], [3.012, 2.029, 11.72], [3.228, 2.952, 10.419], [7.181, 3.233, 9.182], [4.502, 2.638, 5.582], [7.608, 0.792, 7.514], [0.862, 3.185, 7.511], [8.03, 2.126, 8.386], [7.702, 7.096, 10.876], [2.472, 9.044, 11.068], [0.902, 5.027, 9.931], [9.959, 5.845, 7.552], [2.048, 3.235, 6.41], [8.262, 8.641, 10.929], [10.395, 0.1, 7.947], [7.074, 6.936, 9.402], [1.39, 3.783, 8.937], [3.802, 5.15, 5.778], [4.469, 9.693, 9.614], [3.736, 0.577, 11.533], [8.996, 0.065, 7.085], [10.551, 5.697, 16.495], [4.91, 6.182, 11.421], [0.916, 9.347, 7.686], [0.657, 6.289, 15.076], [5.719, 2.679, 9.644], [6.472, 6.536, 11.836], [6.688, 1.162, 6.198], [2.02, 6.2, 10.177], [2.917, 7.122, 7.294], [8.916, 6.296, 11.57], [4.299, 10.656, 20.862], [2.029, 4.006, 20.135], [9.666, 8.051, 20.946], [7.311, 0.818, 24.762], [8.624, 6.471, 17.165], [2.014, 8.829, 20.521], [9.24, 6.595, 23.122], [10.292, 2.933, 19.658], [7.64, 10.329, 18.661], [10.505, 4.554, 22.381], [7.382, 7.138, 18.739], [7.186, 3.545, 18.489], [10.736, 9.657, 16.12], [9.751, 0.594, 17.272], [0.622, 1.272, 18.634], [6.055, 6.579, 20.22], [0.752, 2.898, 21.431], [5.838, 6.395, 23.632], [0.82, 6.278, 19.697], [6.19, 2.916, 21.702], [7.746, 2.759, 16.656], [4.151, 9.986, 23.59], [6.246, 10.65, 19.987], [10.848, 6.528, 21.816], [8.177, 8.173, 22.416], [4.412, 2.973, 20.643], [4.98, 10.456, 18.426], [5.365, 3.81, 17.761], [7.223, 5.396, 24.606], [2.767, 1.734, 18.335], [0.943, 8.095, 22.886], [6.071, 10.437, 23.572], [3.166, 10.194, 19.149], [9.408, 8.368, 17.357], [7.984, 3.261, 22.673], [6.942, 6.546, 21.953], [6.826, 2.118, 19.819], [7.107, 8.848, 20.717], [2.562, 3.058, 22.507], [4.377, 7.645, 21.262], [3.315, 1.13, 22.335], [6.636, 8.465, 23.742], [0.608, 7.897, 15.226], [8.759, 8.91, 19.215], [4.191, 5.56, 19.802], [6.956, 0.85, 21.955], [5.196, 4.682, 22.609], [3.512, 8.221, 18.422], [4.084, 7.126, 24.134], [3.475, 4.576, 21.651], [1.538, 10.065, 17.682], [9.452, 2.105, 16.0], [9.119, 9.852, 23.034], [10.463, 1.386, 22.477], [2.434, 4.678, 17.687], [9.475, 2.982, 24.712], [1.323, 0.179, 14.708], [2.411, 6.221, 22.1], [5.031, 1.872, 23.159], [0.558, 4.569, 18.432], [6.694, 4.67, 20.169], [8.753, 1.51, 23.593], [0.399, 2.849, 17.199], [10.849, 9.903, 21.702], [8.877, 4.637, 23.807], [8.874, 4.788, 18.274], [1.707, 1.093, 20.556], [10.07, 10.358, 19.833], [3.034, 8.253, 22.89], [2.029, 10.185, 22.638], [3.642, 3.495, 18.749], [2.773, 7.136, 19.815], [2.554, 2.936, 15.238], [4.627, 6.397, 16.661], [5.342, 1.001, 12.763], [9.305, 0.246, 14.826], [6.239, 4.228, 14.48], [6.856, 2.107, 12.444], [7.707, 8.324, 13.758], [10.624, 0.93, 13.323], [6.854, 10.236, 16.318], [7.379, 6.4, 15.801], [10.372, 2.581, 14.316], [3.607, 9.671, 15.751], [4.087, 2.531, 12.856], [5.393, 9.636, 12.172], [4.038, 7.611, 14.314], [5.323, 0.791, 14.516]]}, "run_times": ["melt and quench of 2 cells with the learned potential PET-MAD, 64 runs (160 atoms): 2,483 to 6,581 s each on 4 vCPUs (AMD EPYC, Intel Xeon).", "r²SCAN relaxation, 122 runs (160 atoms): 119 to 1,539 s each on 16 vCPUs (AMD EPYC, Intel Xeon).", "HSE06 single point, 3 runs (160 atoms): 380 to 467 s each on 16 vCPUs (AMD EPYC)."]}